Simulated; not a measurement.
{"step": "Mo((CH3)3CN)2Cl2* → Mo((CH3)3CN)Cl2* + (CH3)3CN*", "covered_by": "Cl*, 12 in the cell, or 6.8 a nm²", "face": "Mo(110)", "about": "Part of a network of reactions for the thermal atomic layer deposition of Mo on itself. The slab was cut from the crystal at rev-vdW-DF2's lattice (a = 3.149 Å), and is 6.7 Å thick, with its lowest 50% of atoms held. In rev-vdW-DF2's tests of this slab with Cl, CO and an adatom, a finer k-mesh than the energies' moved an energy of adsorption by up to 0.03 eV (1.5%), a wider cell (where the site was the same) by 0.02 eV (0.8%), and more held layers by 0.02 eV (0.9%), where the percentages are of those energies' mean size. ", "method": "Plane-wave PAW DFT in our DFT code. rev-vdW-DF2 made the structures and vibrations, from starts that learned potentials proposed, and r²SCAN+rVV10, optB88-vdW and RPBE are single points on those structures. optB88-vdW is close kin to rev-vdW-DF2, so their agreement shows little. RPBE has no dispersion, so it binds large fragments too weakly, to the slab and to each other. A star marks what is adsorbed. Energies are electronic, with no zero-point energy unless they say so. PET-MAD ran with D3 dispersion. The slab is Mo100, with its lowest 50 atoms held, in a cell of 1.75 nm² by 27.5 Å, with a dipole correction. Its k-mesh is 2×2 shifted for structures and 3×3 for energies, which are extrapolated from a Gaussian smearing of 0.2 eV. Each energy had a search for lower electronic states. rev-vdW-DF2's also tested for a magnet, and the other methods have spin only where it found one. In a bond or a structure the slab's atoms are marked (s) and the layer's (l), and z is from the slab's highest atom under the layer alone. Atoms count as bonded within 1.22 times the sum of their covalent radii plus 0.1 Å, and hollows of different stacking aren't told apart. Wavenumbers are with the slab held still, so by the reduced mass the stretch of a bond to one of its atoms is too low, by up to about half where that atom is much the lighter. The layer is held still too, so the stretch of a heavy atom's bond to one of its light atoms can be several times too low. The layer's copies are spectators, and whatever the equation names is added to them. Every structure has that same count, which stay whole on the slab but are arranged anew, and its energy is taken against the layer alone, as its own search arranged it, which needn't be the lowest way. What is added can squeeze the spectators into the rest of a small cell, which can cost more than on a wide face at this coverage. Only a metal atom that is added, bare or in a complex, may bond to spectators, and not if one of its ligands is their like. Any other bond to one counts as another species, and so as another step. Whether such a layer would form, or last at a process's temperature, isn't tested here. Each reactant and product is at its lowest found, in a cell of its own with the whole layer. But Mo((CH3)3CN)2Cl2* was sought by landing the free molecule, so a lower form may lie behind a barrier. A path may pass through such a form, and the values still count from the given one.", "the_layer_alone_in_rev-vdW-DF2": {"copies_by_their_bonds": {"Cl to 3 Mo": 11, "Cl to 2 Mo": 1}}, "search": "The learned potential PET-MAD began 18 scans and 40 guesses with the bonds half made, tried tops in 64 further arrangements of the spectators, and refined the lowest. A further search put DFT's top on the clean face among the spectators. DFT tried only the lowest few paths, and a lower one may exist. Moves between sites, of the spectators too, are taken to be faster than the step.", "known_errors": ["Against 15 barriers of small molecules on Ru, Rh, Ir and NiAl, derived from measurements (three are those of functionals that match molecular beams, one of them RPBE), the mean absolute error was 0.41 eV (46% of the mean size) in rev-vdW-DF2, 0.50 (55%) in r²SCAN+rVV10, 0.35 (39%) in optB88-vdW and 0.16 (18%) in RPBE. On average rev-vdW-DF2 put the 7 from the gas 0.56 eV (77%) too low, the 5 splittings on the surface 0.29 eV (31%) too low and the 3 recombinations 0.28 eV (22%) too high. In rev-vdW-DF2, 29 differences between them of over 0.2 eV (0.87 on average) were 58% off, and 86% had the right sign. So rev-vdW-DF2 missed our pass mark (0.2 eV and 25%, with differences under 50% off and 85% right in sign). RPBE met it. Trends between faces are barely tested. No measured case had a halogen, a precursor or a large ligand, or was on Mo or a silicide.", "In all 26 whole reactions that were checked against tabulated enthalpies (of metal halides, carbonyls and RuO₄), all four methods put the way from the gaseous precursor to the film too far uphill, by a mean 1.6 to 1.9 eV a molecule (47% to 57% of the mean size). Their spread doesn't show this error, and how it's shared among the steps is unknown.", "That check is of clean faces. Among spectators only two values were checked, water's binding among O on Ru and CO's barrier to burning among O on Rh (with 0.44 of a layer, against the measured 0.5), and the mean absolute error was 0.18 eV (20% of the mean size) in rev-vdW-DF2, 0.33 (37%) in r²SCAN+rVV10, 0.18 (21%) in optB88-vdW and 0.27 (30%) in RPBE. These are too few for a pass.", "A lower arrangement may exist. A fragment that is no step's reactant has seldom had such a start.", "Of 161 random states and tops on covered faces, a search twice as long from another seed found one lower by over 0.1 eV for 29 (18%), by 1.12 eV at most, and only a higher one for 25. It found one for 1 of the 2 that had none.", "In 14 random cases with no spin in the narrower cells, VASP's r²SCAN+rVV10 gave the saddles' heights over their two ends within 0.008 eV of this program's on average (1.0% of their mean size), and 0.04 eV at worst."], "outcome": "The top is a saddle that was converged on DFT's forces, with a negative curvature along its mode. DFT relaxations from its two sides gave the structures before and after it. Those could stop at 0.05 eV/Å, so either may be a shelf and no true minimum.", "top_above_the_reactants_eV": {"covered": {"rev-vdW-DF2": 0.73, "r²SCAN+rVV10": 0.75, "optB88-vdW": 0.74, "RPBE": 1.01, "range": "0.28 eV, 35% of their mean size (0.02 eV without RPBE)"}, "clean": {"rev-vdW-DF2": 0.43, "r²SCAN+rVV10": 0.47, "optB88-vdW": 0.45, "RPBE": 0.76}}, "top_above_the_free_molecule_eV": {"covered": {"rev-vdW-DF2": -1.25, "r²SCAN+rVV10": -1.63, "optB88-vdW": -1.26, "RPBE": 2.77, "range": "4.40 eV, 255% of their mean size (0.38 eV without RPBE)", "signs": "differ, but only by RPBE's"}, "clean": {"rev-vdW-DF2": -5.1, "r²SCAN+rVV10": -5.66, "optB88-vdW": -5.09, "RPBE": -1.57}}, "rise_of_the_top_from_the_clean_face_eV": {"rev-vdW-DF2": 3.85, "r²SCAN+rVV10": 4.03, "optB88-vdW": 3.82, "RPBE": 4.34, "range": "0.52 eV, 13% of their mean size (0.21 eV without RPBE)", "signs": "agree"}, "entrance": "PET-MAD pressed the molecule through the layer onto the slab and lifted it off in several ways, and DFT relaxed only the highest point of the lowest one or two, with the height of its centre held and springs that keep its bonds from stretching far, which can raise it. A point whose layer then moved by over 0.8 Å is passed over, so the easiest way in may be lower. It lay 3.6 Å from the slab, and at 0.04 eV against the free molecule in rev-vdW-DF2. So no clear barrier over the gas was seen, but the potential may hide one further in.", "rates": {"about": "By transition-state theory, at kT/h over the highest in free energy of the top and the two sides, with no tunnelling, diffusion or count of equivalent paths. Where two fragments meet, a constant is per site, and is to be multiplied by both coverages. The adsorbate's atoms vibrate harmonically on a rigid slab, with imaginary modes and those under 50 cm⁻¹ raised to that, which understates the entropy of what is loosely bound. They leave out the layer's own vibrations and the entropy of its arrangements. The products apart have no energy here, so no rise to them is counted.", "°C": [200, 300, 400], "forward": {"rev-vdW-DF2_zero_point_change_to_the_top_eV": -0.02, "rev-vdW-DF2_prefactor_over_the_top_at_300_°C_per_s": "2.1e+12", "log10_rate_constant_per_s": {"rev-vdW-DF2": [4.7, 6.0, 7.0], "r²SCAN+rVV10": [4.5, 5.9, 6.8], "optB88-vdW": [4.6, 6.0, 6.9], "RPBE": [1.7, 3.6, 4.9], "range": [3.0, 2.4, 2.1], "range_without_RPBE": [0.2, 0.1, 0.2]}}, "from_the_gas": {"about": "Of an ideal gas that is trapped at every collision, and then either leaves or takes this step, on 15 sites a nm². It assumes a free way to where the path begins, which may be a ready hole in the layer, so the real chance may be orders of magnitude lower.", "collisions_per_site_and_s_at_10_Pa": [4600.0, 4200.0, 3900.0], "log10_chance_per_collision_if_the_way_in_is_free": {"rev-vdW-DF2": [0.0, 0.0, -0.4], "r²SCAN+rVV10": [0.0, 0.0, 0.0], "optB88-vdW": [0.0, 0.0, -0.4], "RPBE": [-39.3, -34.0, -30.3], "range": [39.3, 34.0, 30.3], "range_without_RPBE": [0.0, 0.0, 0.4]}}}, "in_rev-vdW-DF2": {"apart": {"Mo((CH3)3CN)2Cl2*": "Mo to 4 Mo; N to 1 Mo; Cl to 3 Mo; Cl to 1 Mo"}, "along_the_path": {"before": {"eV_against_the_top_on_the_structures_mesh": -0.66, "parting_Mo1–N15_Å": 1.95, "bonded": "Mo to 4 Mo; N to 1 Mo; Cl to 2 Mo; Cl to 1 Mo"}, "top": {"eV_against_the_top_on_the_structures_mesh": 0.0, "parting_Mo1–N15_Å": 2.58, "bonded": "Mo to 4 Mo; N to 2 Mo; Cl to 1 Mo (×2)"}, "after": {"eV_against_the_top_on_the_structures_mesh": -0.3, "parting_Mo1–N15_Å": 3.35, "bonded": "Mo to 4 Mo; N to 3 Mo; Cl to 1 Mo (×2)"}}, "at_the_top": {"bonds_to_the_slab_Å": {"Mo1–Mo(s)": [2.63, 2.9, 3.08, 3.1], "N15–Mo(s)": [2.07, 2.19], "Cl30–Mo(s)": [2.46], "Cl31–Mo(s)": [2.5]}, "own_bonds_Å": {"C2–C6": 1.54, "C6–C7": 1.53, "C6–C11": 1.52, "Mo1–N15": 2.58, "C6–N15": 1.52, "C16–C20": 1.54, "C20–C21": 1.54, "C20–C25": 1.54, "Mo1–N29": 1.76, "C20–N29": 1.46, "Mo1–Cl30": 2.38, "Mo1–Cl31": 2.39}, "bader_charge_e": -1.1, "bader_charges_e": {"Mo1": 1.3, "C2": 0.02, "C6": 0.31, "C7": 0.01, "C11": 0.01, "N15": -1.15, "C16": 0.03, "C20": 0.37, "C21": 0.03, "C25": 0.03, "N29": -0.98, "Cl30": -0.52, "Cl31": -0.55}, "work_function_eV": {"the_layer_alone": 4.7, "with_it": 4.15}, "wavenumbers_cm-1": "155i 61 63 72 97 105 117 129 145 160 162 173 195 199 213 223 227 229 244 269 290 302 308 312 321 338 353 360 368 376 397 449 485 493 512 526 576 760 782 843 896 898 900 902 931 934 1004 1007 1008 1013 1082 1124 1171 1181 1187 1190 1204 1336 1339 1340 1341 1370 1372 1382 1413 1420 1424 1431 1432 1438 1442 1443 1447 1460 1465 2814 2944 2946 2947 2949 2953 2967 3014 3014 3018 3021 3022 3031 3032 3035 3040 3066 3086", "to_the_nearest_spectators_Å": ["H4–Cl(l) 2.50", "H9–Cl(l) 2.53", "Cl31–Cl(l) 3.02"], "structure_Å": "Mo1 0.00 0.00 2.24; C2 2.50 1.27 4.06; H3 2.79 1.82 4.97; H4 3.33 0.60 3.80; H5 1.62 0.66 4.30; C6 2.20 2.30 2.96; C7 1.08 3.22 3.42; H8 0.14 2.68 3.60; H9 0.89 4.01 2.68; H10 1.38 3.71 4.36; C11 3.43 3.19 2.82; H12 3.22 4.02 2.10; H13 3.65 3.69 3.78; H14 4.32 2.65 2.49; N15 1.89 1.64 1.61; C16 -2.37 -0.43 5.17; H17 -3.11 -0.63 4.39; H18 -2.89 -0.32 6.13; H19 -1.69 -1.30 5.24; C20 -1.58 0.86 4.88; C21 -2.54 2.05 4.81; H22 -3.29 1.92 4.01; H23 -3.07 2.14 5.77; H24 -2.00 2.99 4.63; C25 -0.56 1.08 6.01; H26 0.13 0.23 6.09; H27 -1.09 1.18 6.97; H28 0.03 2.00 5.85; N29 -0.85 0.68 3.63; Cl30 -1.26 -2.02 2.39; Cl31 1.84 -1.52 2.42; Mo(s) -1.11 -1.46 -0.01; Mo(s) -1.96 1.06 0.11; Mo(s) 1.51 -1.44 -0.06; Mo(s) 0.69 1.17 -0.01; Mo(s) 3.33 1.13 0.04; Cl(l) 4.79 0.12 1.83; Cl(l) -0.13 6.22 2.04; Cl(l) 4.20 -3.29 1.77"}}, "notes": ["In RPBE the reactant lies above the free molecule at this structure, so barriers and rates from that state mean little there."], "doubts": ["Some of these results are doubtful; see the notes after them."], "notes_on_the_results": {"doubts": ["In Mo((CH3)3CN)2Cl2* one Mo–Cl bond is 2.96 Å, against another's 2.37, so that ligand has nearly left.", "In rev-vdW-DF2 1 of 5 starts of Mo((CH3)3CN)2Cl2* on the clean face didn't stay as they were. The lowest of those became Mo((CH3)3CN)2Cl* + Cl*, 0.01 eV below the given state, which may be short-lived.", "On PET-MAD 58 of 112 starts of Mo((CH3)3CN)2Cl2* on the clean face broke up, so it may split as it lands. Its state is only the lowest that stayed whole."]}, "run_times": ["a search for a fragment's layers with the learned potential PET-MAD (125 atoms): 3,703 s on 16 vCPUs (Intel Xeon).", "anneals by molecular dynamics, and relaxations with a learned potential, and not DFT (112 atoms): 143 s on one shared H100.", "relaxations with a learned potential, and not DFT (112 atoms): 2 s on one shared H100.", "rev-vdW-DF2 relaxation of a slab in our DFT code, 4 runs (112 atoms): 140 to 369 s each on 16 vCPUs (AMD EPYC, Intel Xeon).", "rev-vdW-DF2 single point on a slab in our DFT code, with a search for lower electronic states, 2 runs (112 atoms): 100 to 813 s each on 16 vCPUs (AMD EPYC, Intel Xeon).", "a search for a fragment's poses with the learned potential PET-MAD (131 atoms): 2,173 s on 16 vCPUs (AMD EPYC).", "a search for a step's saddles with the learned potential PET-MAD, 3 runs (131 to 143 atoms): 1,395 to 3,665 s each on 16 vCPUs (AMD EPYC, Intel Xeon).", "a search for a fragment's poses among spectators with the learned potential PET-MAD (143 atoms): 1,896 s on 16 vCPUs (Intel Xeon).", "rev-vdW-DF2 search for a saddle and its ends in our DFT code, with the learned potential PET-MAD choosing the steps, 3 runs (143 atoms): 1,124 to 6,473 s each on 16 vCPUs (AMD EPYC, Intel Xeon).", "a run of our DFT code that needed more memory, 2 runs (112 to 143 atoms): 334 to 932 s each on 16 vCPUs (Intel Xeon).", "rev-vdW-DF2 single point on a slab in our DFT code, with a search for lower electronic states, 2 runs (112 to 143 atoms): 328 to 616 s each on 32 vCPUs (AMD EPYC, Intel Xeon).", "r²SCAN+rVV10 single point on a slab in our DFT code, with a search for lower electronic states, 2 runs (112 to 143 atoms): 969 to 1,564 s each on 16 vCPUs (Intel Xeon).", "optB88-vdW single point on a slab in our DFT code, with a search for lower electronic states, 2 runs (112 to 143 atoms): 95 to 251 s each on 16 vCPUs (AMD EPYC, Intel Xeon).", "RPBE single point on a slab in our DFT code, with a search for lower electronic states, 2 runs (112 to 143 atoms): 137 to 142 s each on 16 vCPUs (AMD EPYC, Intel Xeon).", "rev-vdW-DF2 force constants of an adsorbate by finite differences in our DFT code, 6 runs (143 atoms): 1,385 to 2,162 s each on 16 vCPUs (AMD EPYC, Intel Xeon)."]}